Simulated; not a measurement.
{"formula": "CaPtGe2", "space_group": "Cmcm", "property": "orbital make-up of the electronic states", "method": {"name": "r²SCAN, with Löwdin's projections of the states", "program": "our DFT code", "known_error": "In our tests on 61 crystals, our DFT code and VASP agreed within 0.05 eV on a centre and 1 point on a share nine times in ten, but another choice of orbitals often changes a share by 10 to 60% of itself, and typically moves a centre by 0.1 eV, or by 0.3 for an early metal's d and 0.7 for a metal's p."}, "notes": ["Our DFT code projects the states on free atoms' orbitals, made orthogonal by Löwdin's method, and our own script averages over energy, so counts and shares are approximate.", "A shell's centre is the mean energy of the middle 80% of its filled states, over all its element's atoms, and its marks are the means around their 10% and 90% points. Its count includes its share of the bonds, so a formally empty shell has one too.", "Energies are from the Fermi level, and states are counted down to −12 eV, or −17 for Ge 4s and Ge 4p. A shell may have gaps between its marks, so its centre is a mean and needn't be a level. Weight in a distant band can pull a mark far out, and the centre too.", "Densities of states are of both spins, and are converged to about 5%, except beside narrow peaks and in dips. Those at the Fermi level are averaged over about 0.1 eV, so beside a steep edge they take in its tail.", "The rest of the states lies in shells that aren't named, such as most elements' outer s, or in no orbital, as between the atoms. Most metals' empty p shells aren't projected on, so their neighbours' counts and shares take in part of that weight.", "The empty d shell of Ca is projected on for the shares, and not for the counts.", "The d shell of Ca is wide enough to take in part of the neighbours' states, so its weight at the Fermi level can be too high.", "These states are calculated without spin–orbit coupling, which would split Pt 5d.", "The remaining notes are on the crystal's structure and ground state.", "A crystal with this formula and space group has been made, but this one began from another, predicted structure, and needn't have the same arrangement of atoms."], "caution": "The crystal's structure or ground state is in some doubt; see the notes after the results.", "values": {"filled_shells": {"Pt 5d": {"electrons_per_atom": 9.0, "centre_eV": -4.1, "lower_mark_eV": -6.0, "upper_mark_eV": -2.1}, "Ge 4s": {"electrons_per_atom": 1.5, "centre_eV": -9.0, "lower_mark_eV": -11.4, "upper_mark_eV": -2.7}, "Ge 4p": {"electrons_per_atom": 3.1, "centre_eV": -3.52, "lower_mark_eV": -7.6, "upper_mark_eV": -0.7}}, "states_at_the_fermi_level_per_eV_per_atom": 0.38, "mean_states_per_eV_per_atom_in_ranges_from_the_fermi_level": {"−1.5 to 0 eV": 0.41, "−0.3 to 0 eV": 0.39, "0 to 0.3 eV": 0.35, "0 to 1.5 eV": 0.32}, "shares_at_the_fermi_level_percent": {"Ge 4p": 45, "Pt 5d": 20, "Ca 3d": 18, "Ge 4s": 8, "the rest": 8}, "states_at_the_fermi_level_per_eV_per_atom_of_its_element": {"Ca 3d": 0.28, "Pt 5d": 0.3, "Ge 4s": 0.064, "Ge 4p": 0.34}}, "structure": {"cell": {"a": 4.386, "b": 17.991, "c": 4.13}, "sites": [["Ca", "4c", 0, 0.1068, 0.25], ["Pt", "4c", 0, 0.3251, 0.25], ["Ge", "4c", 0, 0.4608, 0.25], ["Ge", "4c", 0, 0.7532, 0.25]], "relaxed_in": "r²SCAN", "starting_structure": "a calculated one from the Alexandria database"}, "ground_state": {"method": "r²SCAN", "program": "our DFT code", "energy_above_hull_meV_per_atom": 33, "magnetic_order": "none"}, "notes_on_the_results": {"notes": ["Within 1.5 eV of the Fermi level the density of states, per eV and atom and averaged over about 0.1 eV, is highest (0.43) at the lower end of that range. Within 1.5 eV of the Fermi level it is lowest (0.20) at the upper end of that range.", "The remaining notes are on the crystal's structure and ground state.", "The crystal lies 33 meV per atom above another structure of this formula, one from the Materials Project in space group Immm."]}, "run_times": {"this_property": ["Our DFT code, r²SCAN single point with density of states, 2 runs (8 atoms, 576 k-points, 16×16×16 k-mesh for the density of states): 49 s each on 16 vCPUs (Intel Xeon).", "Of these, the runs added for the analysis of the shells (methods run: r²SCAN) used 13 vCPU-minutes.", "Of these, the runs added for the analysis of the Fermi level (methods run: r²SCAN) used 13 vCPU-minutes.", "A calculation may also rest on runs that weren't added for it."]}}